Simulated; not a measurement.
{"reaction": "SnMe(NMe2)3 + HF → SnF(NMe2)3 + CH4", "what": "Exchange of Me in tris(dimethylamido)(methyl)tin with HF, in the gas", "ligands": {"Me": "methyl", "NMe2": "dimethylamido"}, "about": "Each species is calculated as one uncharged molecule in vacuum, in its lowest form found, whatever its form in a real solid, liquid or vapour. Molecules are chosen to fill series, and some have never been made.", "series": ["Exchange of X in Sn(NMe2)3X with HF, in the gas", "Exchange of Me in SnMe(NMe2)3 with a co-reactant, in the gas"], "method": {"program": "The DFT code, in Gaussian basis sets, with all electrons and scalar relativity (X2C).", "structures": "Shapes, conformers and spins were searched with the learned potential OrbMol-v2. The lowest few of each spin were then relaxed in PBE0-D3(BJ), which also gave the harmonic vibrations. That used x2c-TZVPPall on C and H, and the energies' basis on other atoms.", "energies": "Single points on those structures, each with a search for lower electronic states, in x2c-TZVPPall (quadruple zeta from K on) with added diffuse functions, and with no counterpoise correction. Open shells are unrestricted, and so is a singlet where that lowers it. Each species has the spin that is lowest in ωB97M-V, which is the main method. ωB97M(2) is a double hybrid.", "CCSD(T)": "On restricted Hartree–Fock orbitals, in x2c-TZVPPall, plus MP2's change on going to x2c-QZVPPall with added diffuse functions. Hf to Hg instead have cc-pwCVTZ-PP and cc-pwCVQZ-PP, with core potentials. The valence is correlated, with any shells just under it, and the rest is frozen. It isn't extrapolated to a complete basis.", "thermal_terms": "An ideal gas at 1 bar, of rigid rotors with PBE0-D3(BJ)'s unscaled harmonic vibrations. The entropy of modes under about 100 cm⁻¹ is damped by Grimme's formula. Only one conformer counts, so entropies and free energies of floppy molecules are rough. All the methods share these terms, and the spin–orbit shift.", "charges_and_bond_orders": "Intrinsic charges and spin populations come from the DFT code's own form of intrinsic atomic orbitals, and bond orders are Wiberg–Mayer indices in similar orbitals.", "spin_orbit_coupling": "Its shift is that of self-consistent two-component PBE0, in a triple-zeta basis with spin–orbit core potentials on heavy atoms. A light degenerate radical has its first-order lowering instead, and a free F, Cl or Br atom has its hydride's shift plus that lowering (an atom's from the DFT code's built-in PBE atom)."}, "check_against_measurements": "This reaction counts as unchecked, as the check had too few cases like it. On 30 measured exchange enthalpies (nearly all the mean, per ligand, of replacing all of a centre's halides, methyls or hydrides with HF or water), ωB97M-V is off by a mean of 5 kJ/mol (11%), and passes the marks that were set beforehand.", "check_of_the_search": "Of 139 random reactions that were searched again, with 2.5 times the effort and other random starts, 0 of 263 species and 2 of 32 saddles came out over 4 kJ/mol lower. The largest fall in a barrier was 41 kJ/mol (13%). The reaction enthalpies moved by a mean of 0.1 kJ/mol (0.04%). That leaves out 1 whose repeat hadn't ended.", "products_less_reactants": {"enthalpy_at_298_K_kJ_per_mol": {"ωB97M-V": -84.5, "PBE0-D3(BJ)": -79.2, "r²SCAN-D4": -95.1, "ωB97M(2)": -86.1, "CCSD(T)": -78.5}, "agreement": "The 5 values agree on its sign. They span 17 kJ/mol, or 20% of ωB97M-V's.", "its_parts_kJ_per_mol": {"ωB97M-V electronic energy": -88.0, "spin–orbit shift": 0.2, "PBE0-D3(BJ) zero-point energy": 4.6, "heating to 298 K": -1.2}, "PBE0-D3(BJ)_entropy_at_298_K_J_per_mol_K": -3, "ωB97M-V_Gibbs_energy_at_1_bar_kJ_per_mol": {"298 K": -84, "500 K": -83, "700 K": -82}, "D3(BJ)_dispersion's_part_of_PBE0's_value_kJ_per_mol": 8.4}, "barrier": {"path": "One step, in the reactant's spin, in which one molecule of the co-reactant binds to the centre, and passes a hydrogen to the leaving ligand's donor atom. No other mechanism was searched, and one may be faster. Any complex of the two reactants isn't calculated here. Where a Lewis acid meets a base such as NH3 or H2O, the barrier from their complex can be higher by 100 kJ/mol or more.", "search": "It's the lowest found in 40 tries with the learned potential OrbMol-v2, refined in PBE0-D3(BJ). Only the potential's own saddle, which lies close by, was followed downhill to both sides.", "check_against_measurements": "This kind of step is unchecked, as the check had no such case. A check on 9 measured activation energies (of β-hydride elimination from alkyls of B, Al and Ga, and of the decay of SiH4, Si2H6 and GeH4) missed its marks, as only 5 gave a saddle in PBE0. With ωB97M-V added for such saddles, 9 of the same cases give one, and ωB97M-V is off by a mean of 10 kJ/mol (6.3%), and most on Si2H6, whose saddle lies under its products. Its changes between like molecules are 83% off, and too few are clear for a verdict.", "from_the_separate_reactants_to_the_saddle_without_tunnelling": {"enthalpy_at_298_K_kJ_per_mol": {"ωB97M-V": 84.3, "PBE0-D3(BJ)": 80.4, "r²SCAN-D4": 61.6, "ωB97M(2)": 89.4, "CCSD(T)": 96.1}, "agreement": "The 5 values agree on its sign. They span 35 kJ/mol, or 41% of ωB97M-V's.", "its_parts_kJ_per_mol": {"ωB97M-V electronic energy": 90.8, "spin–orbit shift": 0.1, "PBE0-D3(BJ) zero-point energy": -0.8, "heating to 298 K": -5.8}, "PBE0-D3(BJ)_entropy_at_298_K_J_per_mol_K": -156, "ωB97M-V_Gibbs_energy_at_1_bar_kJ_per_mol": {"298 K": 131, "500 K": 162, "700 K": 193}, "D3(BJ)_dispersion's_part_of_PBE0's_value_kJ_per_mol": -8.1}, "saddle_in_PBE0-D3(BJ)": {"imaginary_wavenumber_cm⁻¹": 1028, "breaking": [{"bond": "F–H", "length_Å": 1.169, "order": 0.35}, {"bond": "Sn–C", "length_Å": 2.379, "order": 0.4}], "forming": [{"bond": "C–H", "length_Å": 1.377, "order": 0.42}, {"bond": "Sn–F", "length_Å": 2.291, "order": 0.2}], "moving_hydrogen's_intrinsic_charge_e": 0.35, "centre's_intrinsic_charge_e": 1.55, "atoms_Å": "Sn 0.000 0.000 0.000; C -2.074 -0.749 0.891; H -3.097 -1.009 0.589; H -2.164 0.059 1.617; H -1.659 -1.638 1.366; C 2.514 -1.347 -0.751; N 1.079 -1.443 -0.905; C 0.705 -2.028 -2.170; H 2.992 -0.778 -1.564; H 2.776 -0.867 0.194; H 2.961 -2.349 -0.751; H -0.376 -2.086 -2.272; H 1.112 -3.045 -2.236; H 1.093 -1.464 -3.032; C 1.331 2.627 -0.167; N 0.061 1.975 -0.400; C -0.669 2.579 -1.489; H 1.884 2.132 0.634; H 1.170 3.670 0.134; H 1.972 2.642 -1.062; H -1.618 2.074 -1.655; H -0.876 3.630 -1.250; H -0.111 2.564 -2.438; C 1.106 -1.295 2.471; N 0.847 -0.020 1.848; C 0.431 0.974 2.805; H 1.358 -2.049 1.724; H 1.951 -1.217 3.168; H 0.246 -1.669 3.052; H 0.179 1.912 2.308; H -0.446 0.659 3.395; H 1.238 1.179 3.521; F -1.658 -0.264 -1.559; H -1.971 -0.519 -0.462"}}, "rates": {"method": "Transition-state theory for this one path, with no tunnelling or recrossing, for a free precursor molecule in 100 Pa of the co-reactant. It's capped where the step or its reverse would outrun the collisions of hard spheres 5 Å across. Where the two bind by over about 90 kJ/mol, most of the precursor can be held as their complex, and reacts more slowly than this. It's the forward rate alone, in the high-pressure limit, so a small molecule at a reactor's pressure can be far slower, and a surface far faster. The rates aren't checked against measurements, and an error of 10 kJ/mol changes one 8-fold at 300 °C. The methods share their entropies, whose error can be tenfold too, and isn't in the spread.", "200 °C": {"log10_of_the_rate_per_s": {"ωB97M-V": -7.4, "PBE0-D3(BJ)": -7.0, "r²SCAN-D4": -4.9, "ωB97M(2)": -8.0, "CCSD(T)": -8.7}, "spread_across_methods_in_powers_of_ten": 3.8, "in_ωB97M-V": {"set_by": "the saddle", "ΔH_kJ_per_mol": 84, "log10_of_the_prefactor_of_exp(−ΔH/RT)_per_s": 1.8}}, "300 °C": {"log10_of_the_rate_per_s": {"ωB97M-V": -5.7, "PBE0-D3(BJ)": -5.4, "r²SCAN-D4": -3.6, "ωB97M(2)": -6.2, "CCSD(T)": -6.8}, "spread_across_methods_in_powers_of_ten": 3.1, "in_ωB97M-V": {"set_by": "the saddle", "ΔH_kJ_per_mol": 84, "log10_of_the_prefactor_of_exp(−ΔH/RT)_per_s": 1.9}}, "400 °C": {"log10_of_the_rate_per_s": {"ωB97M-V": -4.5, "PBE0-D3(BJ)": -4.2, "r²SCAN-D4": -2.7, "ωB97M(2)": -4.9, "CCSD(T)": -5.4}, "spread_across_methods_in_powers_of_ten": 2.7, "in_ωB97M-V": {"set_by": "the saddle", "ΔH_kJ_per_mol": 84, "log10_of_the_prefactor_of_exp(−ΔH/RT)_per_s": 2.0}}}, "species": [{"species": "SnMe(NMe2)3", "name": "tris(dimethylamido)(methyl)tin", "formula": "C7H21N3Sn", "spin": "singlet", "starts_relaxed": {"by the learned potential": 32, "by DFT, until clearly higher": 2}, "in_PBE0-D3(BJ)": {"bonds_to_the_centre": [{"ligand": "Me", "count": 1, "distances_Å": {"Sn–C": 2.135}, "bond_order": 0.85, "relaxed_force_constant_N_per_m": 215, "ligand's_intrinsic_charge_e": -0.27}, {"ligand": "NMe2", "count": 3, "distances_Å": {"Sn–N": 2.029}, "bond_order": 0.77, "relaxed_force_constant_N_per_m": 253, "ligand's_intrinsic_charge_e": -0.39}], "angles_degrees": {"C–Sn–N": [109, 120], "N–Sn–N": [101, 117]}, "centre's_charge_e": {"intrinsic": 1.41, "Bader": 2.02}, "dipole_moment_D": 1.13, "highest_filled_level_eV": -5.62, "orbital_gap_eV": 5.24, "zero_point_energy_kJ_per_mol": 736.8, "entropy_at_298_K_J_per_mol_K": 565, "strongest_harmonic_infrared_bands_[cm⁻¹,km/mol]": [[990, 306], [1238, 157], [2946, 544], [2953, 164], [3001, 378]], "atoms_Å": "Sn 0.000 0.000 0.000; C -2.044 -0.617 -0.021; H -2.443 -0.595 -1.034; H -2.629 0.054 0.607; H -2.119 -1.631 0.369; C 2.523 -1.122 -1.170; N 1.104 -1.344 -1.045; C 0.540 -1.993 -2.200; H 2.790 -0.503 -2.042; H 2.913 -0.628 -0.277; H 3.054 -2.077 -1.278; H -0.533 -2.155 -2.071; H 1.001 -2.978 -2.351; H 0.683 -1.425 -3.134; C 1.402 2.573 -0.637; N 0.108 1.942 -0.578; C -0.800 2.444 -1.576; H 2.062 2.165 0.132; H 1.312 3.653 -0.457; H 1.902 2.448 -1.611; H -1.774 1.954 -1.500; H -0.969 3.521 -1.437; H -0.436 2.307 -2.608; C 1.440 -1.167 2.366; N 1.013 0.060 1.745; C 0.744 1.111 2.692; H 1.615 -1.938 1.613; H 2.381 -1.015 2.912; H 0.708 -1.561 3.091; H 0.408 2.013 2.178; H -0.025 0.837 3.434; H 1.653 1.365 3.254"}}, {"species": "HF", "name": "hydrogen fluoride", "formula": "HF", "smiles": "F", "spin": "singlet"}, {"species": "SnF(NMe2)3", "name": "tris(dimethylamido)fluorotin", "formula": "C6H18FN3Sn", "spin": "singlet", "starts_relaxed": {"by the learned potential": 32, "by DFT, until clearly higher": 3}, "in_PBE0-D3(BJ)": {"bonds_to_the_centre": [{"ligand": "F", "count": 1, "distances_Å": {"Sn–F": 1.934}, "bond_order": 0.56, "relaxed_force_constant_N_per_m": 335, "ligand's_intrinsic_charge_e": -0.61}, {"ligand": "NMe2", "count": 2, "distances_Å": {"Sn–N": 2.01}, "bond_order": 0.79, "relaxed_force_constant_N_per_m": 264, "ligand's_intrinsic_charge_e": -0.35}, {"ligand": "NMe2", "count": 1, "distances_Å": {"Sn–N": 1.991}, "bond_order": 0.85, "relaxed_force_constant_N_per_m": 297, "ligand's_intrinsic_charge_e": -0.34}], "angles_degrees": {"F–Sn–N": [102, 116], "N–Sn–N": [106, 125]}, "centre's_charge_e": {"intrinsic": 1.65, "Bader": 2.28}, "dipole_moment_D": 2.59, "highest_filled_level_eV": -6.07, "orbital_gap_eV": 5.43, "zero_point_energy_kJ_per_mol": 648.7, "entropy_at_298_K_J_per_mol_K": 550, "strongest_harmonic_infrared_bands_[cm⁻¹,km/mol]": [[990, 299], [1235, 122], [2964, 443], [2978, 176], [3018, 273]], "atoms_Å": "Sn 0.000 0.000 0.000; F -0.492 1.523 1.086; C 2.193 -0.149 2.034; N 1.865 -0.378 0.646; C 2.577 -1.492 0.068; H 3.259 0.094 2.129; H 1.626 0.696 2.427; H 1.999 -1.023 2.675; H 2.306 -1.622 -0.983; H 2.392 -2.446 0.586; H 3.658 -1.308 0.106; C 1.302 0.989 -2.514; N 0.145 0.334 -1.957; C -1.034 0.429 -2.783; H 2.153 0.911 -1.836; H 1.125 2.056 -2.712; H 1.587 0.522 -3.466; H -1.883 -0.057 -2.300; H -1.315 1.471 -2.992; H -0.867 -0.067 -3.748; C -1.576 -2.496 -0.408; N -1.584 -1.212 0.251; C -2.268 -1.226 1.522; H -1.058 -2.436 -1.369; H -1.097 -3.289 0.187; H -2.605 -2.820 -0.612; H -2.240 -0.238 1.983; H -3.322 -1.495 1.375; H -1.844 -1.951 2.234"}}, {"species": "CH4", "name": "methane", "formula": "CH4", "smiles": "C", "spin": "singlet"}], "run_times": ["search over shapes, conformers and spins, with the learned potential OrbMol-v2, 4 runs (2 to 32 atoms): 10 to 661 s each on 4 vCPUs (AMD EPYC).", "PBE0-D3(BJ) relaxations and vibrations, in the DFT code, 2 runs (29 to 32 atoms): 274 to 293 s each on 16 vCPUs (AMD EPYC).", "single points in four functionals, with PBE0's charges and bond orders, in the DFT code, 3 runs (29 to 34 atoms): 97 to 145 s each on 16 vCPUs (AMD EPYC).", "PBE0-D3(BJ) relaxations and vibrations, in the DFT code, 2 runs (2 to 5 atoms): 4 to 7 s each on 4 vCPUs (AMD EPYC).", "single points in four functionals, with PBE0's charges and bond orders, in the DFT code, 2 runs (2 to 5 atoms): 9 to 14 s each on 4 vCPUs (AMD EPYC).", "PBE0 single points without and with spin–orbit coupling, in the DFT code, 2 runs (29 to 32 atoms): 15 to 19 s each on 8 vCPUs (AMD EPYC).", "CCSD(T) in a triple-zeta basis, and MP2 in a quadruple-zeta one, in the DFT code, 3 runs (29 to 34 atoms): 51 to 89 s each on one H200.", "PBE0 single points without and with spin–orbit coupling, in the DFT code, 2 runs (2 to 5 atoms): 3 s each on 4 vCPUs (AMD EPYC).", "CCSD(T) in a triple-zeta basis, and MP2 in a quadruple-zeta one, in the DFT code, 2 runs (2 to 5 atoms): 3 to 5 s each on 4 vCPUs (AMD EPYC).", "search for the saddle point, with the learned potential OrbMol-v2 (34 atoms): 1,161 s on 4 vCPUs (Intel Xeon).", "PBE0-D3(BJ) saddle search and vibrations, in the DFT code (34 atoms): 153 s on 16 vCPUs (AMD EPYC).", "PBE0 single points without and with spin–orbit coupling, in the DFT code (34 atoms): 10 s on 16 vCPUs (AMD EPYC)."]}